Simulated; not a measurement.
{"formula": "NaSnBrF2", "space_group": "P2_1/m", "property": "band gap", "method": {"name": "HSE06, without phonons or spin–orbit coupling, but for the values that name the coupling", "program": "dft"}, "notes": ["HSE06's band edges were sought on its k-mesh, at points where the ground state's bands lie at or near their edges, and where its own levels pointed to a narrower gap. So a place that symmetry doesn't fix is usually taken from those bands, and is only rough.", "The change that spin–orbit coupling makes to the gap is from HSE06 made self-consistent with it.", "Coordinates of k are in the reciprocal axes of the conventional cell."], "values": {"band_gap_eV": 4.14, "gap_type": "indirect", "valence_top_at": "near k = (0.32, 0, 0.36)", "conduction_bottom_at": "near k = (0.48, 0.4, −0.49)", "least_direct_gap_eV": 4.21, "least_direct_gap_at": "near k = (0.22, 0, 0.35)", "band_gap_with_spin_orbit_eV": 4.09, "least_direct_gap_with_spin_orbit_eV": 4.16}, "structure": {"cell": {"a": 6.611, "b": 4.003, "c": 7.992, "beta": 101.88}, "sites": [["Na", "2e", 0.171, 0.25, 0.4152], ["Sn", "2e", 0.2061, 0.25, 0.8886], ["Br", "2e", 0.5822, 0.25, 0.3166], ["F", "2e", 0.9767, 0.25, 0.1105], ["F", "2e", 0.9994, 0.25, 0.6531]], "relaxed_in": "r²SCAN", "starting_structure": "a calculated one from the Alexandria database"}, "ground_state": {"method": "r²SCAN", "program": "dft", "energy_above_hull_meV_per_atom": 11, "band_gap_eV": 3.59, "band_gap_with_spin_orbit_eV": 3.54, "magnetic_order": "none"}, "notes_on_the_results": {"on_the_method": {"known_error": "In our tests on ten ionic halides to which it gave 4 to 6 eV, HSE06 was 1.1 to 2.6 eV narrower than the measured band gap."}}, "run_times": {"this_property": ["HSE06 single point with band energies, 2 runs (10 atoms): 15 s (24 k-points, bands at 3 k-points) and 20 s (30 k-points, bands at 10 k-points) on 16 vCPUs (Intel Xeon).", "HSE06+SOC single point with band energies (10 atoms, 24 k-points, bands at 3 k-points): 1.8 min on 16 vCPUs (Intel Xeon).", "Together these used 38 vCPU-minutes."]}}